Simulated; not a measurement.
{"formula": "SnVI4", "space_group": "C2/m", "property": "relaxed structure and formation energy", "method": {"name": "r²SCAN+U+rVV10 (U = 1 eV on V)", "program": "our DFT code", "known_error": "On oxides and halides with a U in our tests, it missed measured formation enthalpies by 0.03 eV per atom and volumes by 2% on average. Its competing phases and elements may have used any of our builds. Put on one zero, their energies agreed within 0.13 meV per atom in nine of ten, but about one magnetic run in fifty ended in another state."}, "notes": ["The values with spin–orbit coupling rest on a further run, with no atom moved and the spins started along c. All the others leave it out. In our tests on six compounds, our DFT code and VASP differed by 0.01 eV per atom on average in the coupling's effect on the formation energy.", "The hull is built from a list of measured and predicted phases of these elements, in the same method. Most of those were relaxed by a learned potential and then loosely by DFT, which in a few left the potential's cell as it was.", "The energies of the metals with a U, and of O₂, F₂ and Cl₂, each have a shift that is fitted to measured formation enthalpies.", "A label such as I1 counts that element's sites, in the structure's order.", "Our list of phases has no other structure of this formula, so none was compared.", "In our tests on five chlorides and bromides, the gap in r²SCAN with a U was up to 1.5 eV too narrow.", "r²SCAN+U+rVV10 can choose the wrong magnetic order, or give one to a crystal that really has none."], "caution": "Some of these results are doubtful; see the notes after them.", "structure": {"cell": {"a": 15.56, "b": 4.249, "c": 7.601, "beta": 117.9}, "sites": [["Sn", "2a", 0, 0, 0], ["V", "2d", 0, 0.5, 0.5], ["I", "4i", 0.1205, 0, 0.7613], ["I", "4i", 0.3721, 0, 0.6789]], "relaxed_in": "r²SCAN+U+rVV10 (U = 1 eV on V)", "before_relaxation": {"source": "a calculated one from the Open Quantum Materials Database", "space_group": "C2/m", "cell": {"a": 16.523, "b": 4.28, "c": 7.704, "beta": 116.67}, "sites": [["Sn", "2a", 0, 0, 0], ["V", "2d", 0, 0.5, 0.5], ["I", "4i", 0.1085, 0, 0.7454], ["I", "4i", 0.3816, 0, 0.6805]]}}, "values": {"formation_energy_eV_per_atom": -0.622, "energy_above_hull_meV_per_atom": 27, "band_gap_eV": 2.02, "gap_is_direct": false, "least_direct_gap_eV": 2.13, "density_g_per_cm3": 5.06, "volume_Å3_per_atom": 37.01, "magnetic_order": "ferromagnetic", "kind_of_order_is_decided_in_this_method": false, "net_moment_μB_per_formula_unit": 3.0, "formation_energy_with_spin_orbit_eV_per_atom": -0.602, "band_gap_with_spin_orbit_eV": 1.96, "dimensions_of_bonding": 2, "is_polar": false, "nearest_neighbours_Å": {"V–I": 2.89, "Sn–I": 3.14}, "neighbours": {"Sn": "6 I (4 at 3.14 and 2 at 3.16 Å) [SnI₆ octahedron, angles 83 to 97°]", "V": "6 I (2 at 2.89 and 4 at 2.91 Å) [VI₆ octahedron, angles 86 to 94°]", "I1": "2 V at 2.91 Å and 1 Sn at 3.16 Å", "I2": "1 V at 2.89 Å and 2 Sn at 3.14 Å"}, "lowest_mixture_of_other_formulas": [{"formula": "VI2", "space_group": "P-3m1", "share_of_atoms": 0.5, "formation_energy_eV_per_atom": -0.774, "structure_is_from": "the Materials Project"}, {"formula": "SnI2", "space_group": "P3m1", "share_of_atoms": 0.5, "formation_energy_eV_per_atom": -0.523, "structure_is_by_analogy": true}], "energy_above_that_mixture_meV_per_atom": 27}, "notes_on_the_results": {"notes": ["DFT reaches this structure both by itself and after a learned potential has taken the relaxation's first steps. No distortion of lower symmetry was looked for, except any that an order of spins or orbitals brings, so the crystal may be unstable against one.", "Through its 6 I, Sn shares edges with 2 Sn and 4 V. Through its 6 I, V shares edges with 4 Sn and 2 V.", "The strongest bonds, judged by their lengths, form layers, and the shortest contact between those is I–I at 4.08 Å.", "The formation energy is relative to grey Sn, V's fitted energy and solid I₂.", "The magnetic order is undecided, since the lowest states are too close to rank with confidence.", "The gap depends on the order: in r²SCAN+U+rVV10 and on the same k-points, another state, with opposed spins and no net moment, has a gap that is 0.22 eV wider.", "Occupations of the d shells' natural orbitals, out of 1 for each spin, with U = 1 eV on V: V, majority 0.99 × 3, 0.19, 0.18 and minority 0.13 × 2, 0.03 × 2, 0.02.", "The band gap is indirect, from the zone-boundary point k = (1, 0, 0) to the zone-boundary point k = (1, 0, −0.5). Both edges of the gap belong to the majority spin. The least direct gap within one spin lies at the zone-boundary point k = (1, 0, 0). Here k is in the reciprocal axes of the conventional cell."]}, "run_times": {"relaxation_and_ground_state": ["The learned potential PET-OMat, first guess at the structure, which DFT may not use (6 atoms): 8 s on 4 vCPUs (Intel Xeon).", "Our DFT code, r²SCAN+U+rVV10 single point, 11 runs: from 10 s (6 atoms, 72 k-points, spin-polarised, light settings) to 22 s (6 atoms, 48 k-points, spin-polarised) on 4 vCPUs (Intel Xeon), summing to 2.7 min.", "Our DFT code, r²SCAN+U+rVV10 single point, 9 runs (spin-polarised, light settings): from 7 s (12 atoms, 36 k-points) to 26 s (24 atoms, 32 k-points) on 16 vCPUs (Intel Xeon), summing to 1.8 min.", "Our DFT code, r²SCAN+U+rVV10 relaxation, 7 runs (spin-polarised): from 6 s (6 atoms, 48 k-points, 2 steps) to 1.8 min (24 atoms, 72 k-points, 4 steps) on 16 vCPUs (Intel Xeon), summing to 3.5 min.", "Our DFT code, r²SCAN+U+rVV10 relaxation (6 atoms, 24 k-points, spin-polarised, 5 steps): 22 s on 4 vCPUs (Intel Xeon).", "Our DFT code, r²SCAN+U+rVV10 single point with band energies, 2 runs (6 atoms, 288 k-points, spin-polarised): 17 s (bands at 21 k-points) and 29 s (bands at 91 k-points) on 16 vCPUs (Intel Xeon).", "Our DFT code, r²SCAN+U+rVV10 single point with band energies (6 atoms, 36 k-points, bands at 15 k-points, spin-polarised): 16 s on 4 vCPUs (Intel Xeon).", "Our DFT code, r²SCAN+U+rVV10+SOC single point with band energies (6 atoms, 36 k-points, bands at 15 k-points): 18 s on 16 vCPUs (Intel Xeon).", "Together these used 1.9 vCPU-hours."]}}